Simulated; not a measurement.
{"formula": "Sr6BiFe(BO3)6", "space_group": "R-3", "property": "dielectric response", "method": {"name": "r²SCAN+U (U = 2.5 eV on Fe) finite displacements for the vibrations and the Born charges, by forces and Berry phases, and HSE06 perturbation theory for the electronic permittivity, at 0 K, in its magnetic order", "program": "dft", "known_error": "In our tests of this method on magnetic insulators in which HSE06 gave a value, most of them with a U, the electronic permittivity was typically 5% from the measured one (12 crystals, whose mean errors reached 10%), and the static one typically 7% (15, many measured at room temperature, whose mean errors reached 21%)."}, "notes": ["Perturbation theory here doesn't take r²SCAN with spin, so the electronic permittivity is HSE06's, on the same structure.", "The indices and the reflectance, at normal incidence, hold well below the gap and above the vibrations, and the polarisability is by Clausius and Mossotti's relation. A single permittivity is a mean over directions, and the single index and the reflectance follow from the mean electronic permittivity. The principal indices are listed lowest first, and the birefringence is their spread.", "Tensors have x along a and y in the plane of a and b, and a Born tensor is that of the atom at its site's listed position, with a row for each direction of the field. An element's sites are numbered in the structure's order.", "The listed frequencies are harmonic, at Γ and transverse, with each degenerate set given once. Stability away from Γ wasn't calculated.", "The values leave out spin–orbit coupling.", "The remaining notes are on the crystal's structure and ground state.", "In our tests on oxides, the gap in r²SCAN with a U missed measured ones by 0.5 eV on average, and was about as often too wide as too narrow.", "r²SCAN+U can choose the wrong magnetic order, or give one to a crystal that really has none."], "caution": "The crystal's structure or ground state is in some doubt; see the notes after the results.", "structure": {"cell": {"a": 12.272, "c": 9.237}, "sites": [["Sr", "18f", 0.0428, 0.4706, 0.3056], ["Bi", "3a", 0, 0, 0], ["Fe", "3b", 0, 0, 0.5], ["B", "18f", 0.0573, 0.1951, 0.2435], ["O", "18f", 0.004, 0.2613, 0.1915], ["O", "18f", 0.0349, 0.8678, 0.156], ["O", "18f", 0.0433, 0.1588, 0.3876]], "relaxed_in": "r²SCAN+U (U = 2.5 eV on Fe)", "starting_structure": "a calculated one from the Materials Cloud three-dimensional crystals database, as copied in the data set Massive Atomic Diversity"}, "values": {"static_permittivity": 13.1, "electronic_permittivity": 3.24, "ionic_permittivity": 9.85, "refractive_index": 1.8, "principal_refractive_indices": [1.777, 1.777, 1.841], "birefringence": 0.064, "reflectance_below_the_gap": 0.081, "electronic_polarisability_Å3_per_formula_unit": 40.9, "static_permittivity_tensor": [[12.1, 0, 0], [0, 12.1, 0], [0, 0, 15.1]], "electronic_permittivity_tensor": [[3.16, 0, 0], [0, 3.16, 0], [0, 0, 3.39]], "born_charges_e": [{"site": "Sr", "mean": 2.55, "tensor": [[2.69, 0.33, 0.1], [0.34, 2.59, 0.12], [0.13, -0.09, 2.37]]}, {"site": "Bi", "mean": 4.26, "tensor": [[3.79, -0.16, 0], [0.16, 3.79, 0], [0, 0, 5.21]]}, {"site": "Fe", "mean": 3.59, "tensor": [[3.44, -0.09, 0], [0.09, 3.44, 0], [0, 0, 3.88]]}, {"site": "B", "mean": 2.1, "tensor": [[2.05, -0.8, -0.03], [-1.24, 1.29, -0.59], [-0.65, -0.44, 2.97]]}, {"site": "O1", "mean": -1.91, "tensor": [[-2.08, 0.44, -0.26], [0.72, -1.92, 0.37], [-0.14, 0.19, -1.72]]}, {"site": "O2", "mean": -2.07, "tensor": [[-2.1, 0.11, -0.59], [0.17, -1.76, 0.18], [-0.83, 0.06, -2.35]]}, {"site": "O3", "mean": -1.98, "tensor": [[-1.46, 0.2, -0.2], [0.2, -1.7, 0.54], [-0.07, 0.73, -2.79]]}], "infrared_active_frequencies_cm-1": [81, 82, 96, 107, 135, 136, 156, 160, 182, 199, 202, 208, 225, 239, 244, 270, 286, 296, 311, 328, 573, 576, 590, 608, 743, 748, 920, 929, 1175, 1196, 1297, 1309], "permittivity_that_each_adds": [0.3, 0.18, 0.21, 0.32, 0.92, 1.25, 0.24, 1.23, 0.75, 0.15, 0.55, 0.8, 0.54, 0.14, 0.55, 0.29, 0.18, 0.12, 0.2, 0.33, 0.02, 0.0, 0.0, 0.01, 0.08, 0.01, 0.0, 0.0, 0.26, 0.05, 0.15, 0.01], "other_optical_frequencies_cm-1": [84, 100, 103, 132, 143, 151, 167, 186, 197, 204, 225, 233, 258, 270, 287, 332, 333, 410, 573, 577, 597, 605, 760, 763, 925, 938, 1187, 1279, 1300, 1322], "highest_polar_longitudinal_frequency_cm-1": 1352}, "ground_state": {"method": "r²SCAN+U", "program": "dft", "energy_above_hull_meV_per_atom": 0, "magnetic_order": "ferromagnetic", "kind_of_order_is_decided_in_this_method": false}, "notes_on_the_results": {"notes": ["Of the 9.85 that the ions add to the mean permittivity, 1.25 comes from the vibration at 136 cm⁻¹ (kinetic energy 46% O, 29% Sr and 19% Bi), 1.23 from that at 160 cm⁻¹ (57% O and 29% Sr) and 0.92 from that at 135 cm⁻¹ (49% Sr, 30% O and 11% Bi). The lowest vibration that adds 0.1 or more is at 81 cm⁻¹ (49% Bi, 35% Sr and 13% O), and adds 0.30. The polar vibrations' mean frequency, weighted by what each adds and taken over inverse squares, is 158 cm⁻¹.", "The lowest optical vibration's kinetic energy is 49% Bi, 35% Sr and 13% O, and the highest one's 71% B and 29% O.", "The structure's symmetry forbids piezoelectricity.", "For comparison, the crystal was relaxed again and calculated wholly in PBEsol, with a U of 3.5 eV on Fe. Its volume there is 1.4% smaller. That gives a mean electronic permittivity of 3.69 and a static one of 14.3, with the lowest vibration at 77 cm⁻¹. That relaxation, and any run in PBEsol with phonons or Berry phases, count in this record's times, but not in its values.", "The remaining notes are on the crystal's structure and ground state.", "The magnetic order is undecided, since the lowest states are too close to rank with confidence. The spins lie 7.7 Å or more apart and hardly couple, so they would be paramagnetic at all but the lowest temperatures."]}, "run_times": {"this_property": ["r²SCAN+U finite-difference Γ-point phonons with their ground state (32 atoms, 54 k-points, spin-polarised): 26 min on 16 vCPUs (AMD EPYC).", "r²SCAN+U single point with Berry-phase polarisation, 33 runs (32 atoms, 4×4×4 k-mesh, spin-polarised): 64 s to 4.8 min each on 16 vCPUs, summing to 99 min.", "HSE06 single point (32 atoms, 3×3×3 k-mesh, spin-polarised): 61 s on 16 vCPUs (AMD EPYC).", "HSE06 DFPT permittivity and Born charges with their ground state (32 atoms, 3×3×3 k-mesh, spin-polarised): 22 min on 32 vCPUs (AMD EPYC).", "PBEsol+U single point (32 atoms, 3×3×3 k-mesh, spin-polarised): 16 s on 4 vCPUs (AMD EPYC).", "PBEsol+U single point (32 atoms, 100 k-points, spin-polarised): 13 s on 16 vCPUs (AMD EPYC).", "PBEsol+U relaxation (32 atoms, 3×3×3 k-mesh, spin-polarised, 7 steps): 14 s on 16 vCPUs (AMD EPYC).", "PBEsol+U single point with band energies, 3 runs (32 atoms, 100 k-points, spin-polarised): from 18 s (bands at 19 k-points) to 30 s (bands at 52 k-points) on 16 vCPUs (AMD EPYC), summing to 74 s.", "PBEsol+U DFPT Γ-point phonons, permittivity and Born charges with their ground state (32 atoms, 54 k-points, spin-polarised): 39 min on 16 vCPUs (AMD EPYC).", "Together these used 56 vCPU-hours."]}}